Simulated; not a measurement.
{"formula": "La3Au2Sn4", "space_group": "C2/m", "property": "optical response and colour of a metal", "method": {"name": "r²SCAN", "program": "dft", "known_error": "In our tests on 21 metals, its reflectance near 633 nm missed the measured one by 4 percentage points in the median, but by 19 to 28 in copper, TiN and AuAl₂, and in an earlier test by 38 in VN."}, "notes": ["The spectrum is that of independent particles, without local fields or spin–orbit coupling. The free electrons' damping isn't calculated, but taken as 0.1 eV. The transitions between bands are smeared by 0.1 eV, and their lifetimes, which would smooth peaks and dips, are left out.", "A reflectance is a flat surface's at normal incidence, and the colour is that of its mirror reflection in daylight. They and ε are means over polarisations. The film is free-standing and has that mean ε, and the sunlight is AM1.5G. The sphere is far smaller than the wavelength, and a value for a range is a mean over photon energy.", "r²SCAN puts the filled d bands of Au too high, so any transitions from them begin too low, in a true metal by some tenths of an eV. r²SCAN misplaces the f levels of La, so the transitions from or to them are unreliable.", "The lowest plasmon is taken as the first energy at which ε₁ rises through zero with an ε₂ under 2, or under 5 if that zero is sharp. The strongest peak of energy loss can lie far higher. Over 8 eV ε₁ often grazes zero, so the plasmon can be many eV wide, and another zero could have counted. Its energy hasn't been tested against measurement."], "caution": "The crystal's structure or ground state is in some doubt; see the notes after the results.", "structure": {"cell": {"a": 12.025, "b": 4.694, "c": 9.204, "beta": 102.75}, "sites": [["La", "2a", 0, 0, 0], ["La", "4i", 0.3321, 0, 0.3372], ["Au", "4i", 0.3654, 0, 0.6931], ["Sn", "4i", 0.0441, 0, 0.3688], ["Sn", "4i", 0.3031, 0, 0.9576]], "relaxed_in": "r²SCAN", "starting_structure": "a calculated one from the Alexandria database"}, "values": {"unscreened_plasma_energy_of_free_electrons_eV": 2.52, "least_unscreened_plasma_energy_over_polarisations_eV": 2.31, "polarisation_of_plasmon_and_onset": "in the direction in which the crystal conducts best", "lowest_plasmon_eV": 11.95, "interband_onset_eV": null, "reflectance_percent": {"450 nm": 46, "550 nm": 46, "633 nm": 45, "650 nm": 46}, "permittivity_at_633_nm": {"ε1": 3.9, "ε2": 15}, "interband_ε2": {"0.5 eV": 31, "0.75 eV": 34, "1 eV": 28, "1.25 eV": 23, "1.5 eV": 20, "2 eV": 15, "3 eV": 14, "5 eV": 8.7}, "colour_CIELAB": {"L*": 73, "a*": -1, "b*": -1, "C*": 1}, "sunlight_absorbed_by_an_opaque_piece_percent": 50, "daylight_through_a_10_nm_film_percent": 28, "width_of_hyperbolic_range_eV": 0.0, "absorption_of_a_small_sphere_in_water_um2_per_um3": {"400 to 700 nm": 14, "700 to 1350 nm": 6.1}, "mean_interband_ε2_from_800_to_2500_nm": 27}, "ground_state": {"method": "r²SCAN", "program": "dft", "energy_above_hull_meV_per_atom": 26, "magnetic_order": "none"}, "notes_on_the_results": {"notes": ["The free electrons' plasma energy is 2.52 eV (2.6 along b, 2.6 nearly perpendicular to the ab plane and 2.3 at 5° from a). The plasmon is given for light polarised in the direction in which the crystal conducts best. That polarisation's ε₁ first rises through zero at 0.55 eV, but with an ε₂ of 40 that is too damped to count as a plasmon. The lowest zero that is sharp, or has little loss, is the plasmon at 11.95 eV.", "For light polarised in the direction in which the crystal conducts best, the ε₂ of the transitions between bands is already over 1 at 0.3 eV, the lowest energy that is looked at, so no onset is given. A clear window, in which it stays under 1 just above the plasmon, is looked for only where the plasmon lies under 5 eV.", "At 633 nm, by axis, ε is 3.2 + 19i at 34° from a, 3.6 + 15i along b and 4.7 + 12i at 46° from c. Depending on the polarisation, the reflectance runs from 40 to 51%, a contrast of 11 points.", "The absorption of a small sphere of it in water has no strong, clear peak between 0.5 and 5 eV, but rises to 60 μm² per μm³ by 5 eV. The sphere's plasmon needs ε₁ near −3.5 and a small ε₂.", "From 2.93 eV to 4.21 eV, ε₁ is negative for one polarisation and positive for another, and that is the widest of several such stretches. But to count as hyperbolic it has to be larger in size than ε₂ in both, and no such range is 0.05 eV wide. Within that stretch it comes nearest at 3.79 eV, where ε is −1.3 + 12i along b and 1.2 + 11i at 44° from c.", "The remaining notes are on the crystal's structure and ground state.", "The crystal's relaxation moved far from the starting structure."]}, "run_times": {"this_property": ["r²SCAN single point with independent-particle optics (9 atoms, 240 k-points, 171 bands, k·p interpolation between the k-points): 6.3 min on 4 vCPUs (Intel Xeon)."]}}